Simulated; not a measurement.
{"film": "amorphous In–Ga oxide (In:Ga = 1:1)", "defect": "one added H", "method": "Plane-wave PAW DFT in VASP 6.6.1, with the potentials In_d, Ga_d_GW, Zn, O and H, at 450 eV, in a periodic amorphous cell of about 72 metal atoms, made self-consistent at the one k-point (¼, ¼, ¼). Each run begins with a rough one in PBEsol, which in a charged cell gives a BRMIX warning, as it starts from neutral atoms. Every run is a single point at a structure that r²SCAN relaxed in our DFT code, in a cell that a learned potential had quenched. A defect's structure is a minimum from a search about one site. It needn't be the lowest there, nor its charge the stable one. The cell has one defect for about 100 O, and a uniform background cancels any charge. Its O are matched to the perfect film's by the least movement, which also names any vacant site, and a distance from the defect is from the nearest of that site and its H. r²SCAN and LAK are meta-GGAs, and HSE06 is a screened hybrid. A shift is a core electron's binding energy, as XPS sees it, less its element's mean in the perfect cell. An initial-state shift has no hole, and is that of the depth of r²SCAN's 1s level, for the metals too. A shift with the hole comes from the cost in total energy of taking an electron from one atom's O 1s, In 3d, Ga 2p or Zn 2p shell and out of the cell, while the valence electrons relax, without spin, and the atoms and the other core electrons are held. That cost less the 1s level's depth is set against its mean over eight O, or two atoms of that metal, drawn at random from the perfect cell, and the difference is added to the initial-state shift. A defect's cell is aligned with the perfect one on the levels of the half of the atoms that lie furthest from the defect. The atoms described are any hydroxyl's O, the nearest metal to any H on metal and, where electrons are trapped, the nearby metal or pair of metals whose spheres gain most s electrons in r²SCAN. Beside an H, those must also match the metals that hold the electrons in our DFT code. If that leaves no O or no metal, the most changed one is added, which is that within 4 Å whose 1s level the defect moves most, up or down. In, Ga and Zn count as bonded to O within 2.65, 2.35 and 2.5 Å, and to H within 2.45, 2.2 and 2.25, and H to O within 1.3.", "film's_making": "The film is modelled by 8 cubic, periodic and stoichiometric cells of 180 atoms, with no surface and no hydrogen of their own. A learned potential cooled each from a melt, at 10 K/ps from 1,900 to 700 K, at no pressure. r²SCAN relaxed the cells to zero pressure, though a cube keeps a shear stress of about 1 GPa, and aged them: it put a vacancy (neutral, and +2) or a proton at each O, or a hydride beside each metal atom, relaxed, undid that and relaxed again, and kept any form that was over 0.04 eV lower with no O–O or metal–metal bond. A wider search can still find lower ones. A sputtered or ALD film isn't made so, and its structure may differ.", "known_errors": "An initial-state shift can have the wrong sign beside a defect: in our first 450 or so defects, r²SCAN's hole added 0.4 to 1.0 eV at a hydroxyl, and took 0.3 to 1.0 eV from a metal with trapped electrons, 0.2 ± 0.1 from a hydride's metal and 0.1 ± 0.2 from an O beside a vacancy. Beside a charged defect that was alone, with no free carriers, the shifts would be roughly 0.2 eV higher for each positive charge and lower for each negative one, which can be 100% of them, and that isn't added. The few drawn atoms leave the zero of the shifts with a hole unsure by about 0.04 eV, or 8% of a shift of 0.5 eV. In five defects' cells, a cutoff of 600 eV or four k-points moved r²SCAN's shifts by at most 0.01 eV, or 2% of their mean size. Between gases, such shifts were within about 5% of those of PySCF with all electrons, though each metal had only two or three gases. No larger cell was tried, and no second code has repeated a film.", "lab_check": "Against hydroxyls' measured O 1s shifts in eight crystalline hydroxides and oxyhydroxides, r²SCAN's were 14% (0.16 eV) off on average, mostly too small, which passes our bar of 25%. LAK's and HSE06's were 12% off. In amorphous InGaZnO₄, ZnGa₂O₄ and ZnAl₂O₄, seven separations of O 1s from a metal's line, less the same in that metal's own oxide, were 92% (0.23 eV) off in r²SCAN, which misses that bar, though the sources themselves scatter by 0.1 to 0.3 eV. The shifts of metal–metal bonds in GaSe and InSe had the right sign and were 33% too small, but are too few for a test. No shift at a vacancy or a hydride was checked.", "series": "XPS shifts: added H atoms in amorphous In–Ga oxide (In:Ga = 1:1)", "cell": {"name": "cell 5, site 135", "atoms_with_no_defect": "In36 Ga36 O108", "side_Å": 13.21, "film's_density_g/cm³": 6.02}, "charge": "+1", "hydrogen_is": "a hydroxyl", "atoms_within_4_Å_of_the_defect_or_described_below,_by_their_numbers_in_this_cell,_xyz_in_Å": "H 180: 0.00 0.00 0.00; O 145: 0.26 0.97 -0.19; O 164: -0.59 -1.48 -0.01; Ga 61: 0.10 -1.69 -1.72; In 17: 2.46 0.62 -0.36; O 156: 2.24 -0.99 0.88; In 9: -1.51 1.61 -1.38; In 5: -0.18 2.03 1.72; O 117: 1.69 -0.69 -1.98; O 135: -0.88 -0.42 -2.68; In 30: -2.72 -1.14 -0.05; Ga 70: 1.39 -0.99 2.52; O 169: -1.93 2.30 0.63; O 154: 1.34 0.93 2.61; O 170: -0.43 -1.33 2.79; Ga 41: -0.72 -2.86 1.55; O 149: -3.16 0.32 -1.55; In 24: 0.83 0.76 -3.45; O 165: -0.26 2.49 -2.88; O 176: 1.23 -3.14 1.97; O 85: 3.17 2.24 0.68; O 151: -2.62 -2.59 1.43; O 98: 0.68 3.78 1.03; O 91: -3.87 0.26 0.91", "atoms": [{"line": "O 1s of atom 145", "is": "a hydroxyl's O", "neighbours_(and_how_many_O_each_metal_has)": "In at 2.22 Å (5 O), In at 2.23 Å (5 O), In at 2.23 Å (6 O); H at 1.019 Å", "from_the_defect_Å": 1.02, "in_the_perfect_film": "In at 2.09 Å (5 O), In at 2.10 Å (6 O), In at 2.16 Å (5 O)", "moved_from_there_Å": 0.58, "initial-state_shift_in_r²SCAN_eV": 1.06, "of_which_the_change_from_the_perfect_film_eV": 1.5, "shift_with_the_hole_eV": {"r²SCAN": 1.42, "LAK": 1.54, "HSE06": 1.44}}, {"line": "In 3d of atom 17", "is": "the most changed metal within 4 Å", "neighbours": "O at 2.05, 2.06, 2.08, 2.22 and 2.23 Å; nearest metal In at 3.29 Å", "from_the_defect_Å": 2.56, "in_the_perfect_film": "O at 2.06, 2.09, 2.11, 2.12 and 2.24 Å; nearest metal In at 3.32 Å", "moved_from_there_Å": 0.11, "initial-state_shift_in_r²SCAN_eV": 0.13, "of_which_the_change_from_the_perfect_film_eV": 0.43, "shift_with_the_hole_eV": {"r²SCAN": 0.13, "LAK": 0.12, "HSE06": 0.18}}], "other_atoms_within_4_Å": {"columns": "the atom (and its neighbours), its distance from the defect in Å, its initial-state shift in r²SCAN, and the change in that from the perfect film, in eV", "rows": ["O 164 (InGa2) 1.59 0.16 0.41", "Ga 61 (4 O) 2.42 0.14 0.27", "O 156 (In2Ga) 2.61 -0.40 0.16", "In 9 (6 O) 2.61 0.38 0.36", "In 5 (5 O) 2.66 0.10 0.31", "O 117 (In3Ga) 2.69 0.29 0.20", "O 135 (In3Ga) 2.85 -0.03 0.14", "In 30 (5 O) 2.95 0.01 0.15", "Ga 70 (5 O) 3.04 -0.12 0.10", "O 169 (In2Ga) 3.07 0.11 0.24", "O 154 (In2Ga) 3.08 -0.11 0.07", "O 170 (Ga3) 3.12 0.23 0.11", "Ga 41 (6 O) 3.33 -0.30 0.16", "O 149 (In4) 3.54 0.32 0.15", "In 24 (5 O) 3.63 0.23 0.18", "O 165 (In2Ga) 3.82 0.24 0.51", "O 176 (InGa3) 3.90 -0.36 0.08", "O 85 (In3) 3.95 -0.02 0.25", "O 151 (In2Ga) 3.95 -0.58 0.15", "O 98 (In3) 3.98 -0.17 0.21", "O 91 (In2Ga) 3.99 -0.35 0.08"]}, "initial-state_shifts_in_r²SCAN_of_the_cell's_107_O_other_than_a_hydroxyl's": {"mean_change_from_the_perfect_film_of_the_14_within_4_Å_eV": 0.2, "greatest_eV": {"here": 1.02, "at_the_same_sites_in_the_perfect_film": 0.98}, "number_over_+0.8_eV": {"here": 2, "at_the_same_sites_in_the_perfect_film": 2}}, "rough_addition_to_the_shifts_beside_the_defect_if_it_were_alone,_with_no_background_or_free_carriers,_as_a_point_charge_in_the_film's_calculated_static_permittivity_eV": 0.2, "mean_seconds_for_one_hole_on_16_vCPUs,_with_the_last_two_starting_from_r²SCAN's_orbitals": {"the start in PBEsol": 276, "r²SCAN": 396, "LAK": 548, "HSE06": 2501}, "run_times": ["r²SCAN ground state, with core levels and field gradients, in VASP, 2 runs (180 to 181 atoms): 792 to 919 s each on 16 vCPUs (AMD EPYC, Intel Xeon).", "single points with a core hole in r²SCAN, then LAK, then HSE06, in VASP, 2 runs (181 atoms): 3,140 to 4,305 s each on 16 vCPUs (AMD EPYC, Intel Xeon).", "LAK ground state, with core levels and field gradients, in VASP (181 atoms): 604 s on 16 vCPUs (Intel Xeon).", "HSE06 ground state, with core levels and field gradients, in VASP (181 atoms): 4,436 s on 16 vCPUs (AMD EPYC)."]}